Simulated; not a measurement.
{"formula": "ScMg5Au6", "space_group": "Immm", "property": "Bader charges", "method": {"name": "r²SCAN, with Bader's analysis of the density", "program": "our DFT code", "known_error": "In our tests on over 100 crystals, our DFT code's and VASP's mean charges of an element differed by 0.01 e in the median, and by about 0.3 e at most, in perchlorates, where our DFT code's match a calculation with all the electrons."}, "notes": ["A Bader charge is not an oxidation state: in a salt it's usually smaller, and in an alloy it also counts how the atoms share the space.", "Our own script averages the atoms' charges, and gives any maximum of the density on a bond between two like atoms of a non-metal or metalloid to those atoms.", "Electrons between the atoms, as in an electride, count as an atom's unless the density has a maximum there.", "The values leave out spin–orbit coupling."], "values": {"mean_charges_e": {"Sc": 1.67, "Mg": 1.62, "Au": -1.63}, "mean_basin_volumes_Å3": {"Sc": 10.4, "Mg": 5.8, "Au": 29.2}}, "structure": {"cell": {"a": 4.665, "b": 6.586, "c": 13.963}, "sites": [["Sc", "2a", 0, 0, 0], ["Mg", "2d", 0.5, 0, 0.5], ["Mg", "4i", 0, 0, 0.3336], ["Mg", "4j", 0.5, 0, 0.1668], ["Au", "4h", 0, 0.2508, 0.5], ["Au", "8l", 0, 0.2511, 0.1668]], "relaxed_in": "r²SCAN", "starting_structure": "a calculated one from the Alexandria database"}, "ground_state": {"method": "r²SCAN", "program": "our DFT code", "energy_above_hull_meV_per_atom": 13, "magnetic_order": "none"}, "run_times": {"this_property": ["Our DFT code, r²SCAN single point with Bader charges (12 atoms, 432 k-points): 11 s on 16 vCPUs (AMD EPYC)."]}}